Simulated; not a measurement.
{"property": "core-level binding energies and their shifts (XPS)", "surface": "amorphous InGaZnO₄ with 6.9 OH per nm²", "species": "Sn(NMe2)4 (tetrakis(dimethylamido)tin), after a reaction on the surface. It has become C8H25N4Sn (with H from the slab, bonded to the surface's Ga and O). Within the slab 1 O–H bond opened.", "series": ["Core levels of the products of the adsorption of the compounds M(NMe2)4 on amorphous InGaZnO₄ with 6.9 OH per nm², changing the central atom M", "Core levels of the products of the adsorption of Sn(NMe2)4 on hydroxylated amorphous oxides, changing the oxide"], "slab": "The slab was cut from a glass that the learned potential PET-MAD-S 1.6 quenched from the melt, and that r²SCAN+rVV10 relaxed to zero stress. Its lower part is held, and carries three split water molecules. That potential placed the water, and annealed the slab, and r²SCAN+rVV10 then chose among several forms. Here its cell has 55 O, 12 Zn, 12 In, 12 Ga, 38 H, Sn, 8 C and 4 N in all, on 1.16 nm², which makes 0.86 of the added species per nm². This is one patch of 1.2 nm² of one glass, whose sites differ from each other and from other patches'. The clean face is metastable, as a rearranged form of a slab of 105 atoms lies about 0.4 eV lower in r²SCAN+rVV10.", "definition": "A binding energy is the energy that takes one electron out of that atom's core shell, with the other electrons relaxed and the nuclei held, as in the main line of an X-ray photoelectron spectrum (XPS). It counts from the clean face's vacuum level, with the substrate's own lines held where they are on the clean face, as spectra are aligned in practice. A measured spectrum counts from the sample's Fermi level, and so lies several eV lower, so it's the distances between the lines here, the substrate's included, that compare with one. A shift is this line less the other, so that a positive one is a higher binding energy. Its initial-state part is the change in the depth of the shell's Kohn–Sham level without a hole, and its final-state part is the rest, which is negative where the hole is better screened. Satellites, multiplets and vibrations are left out.", "method": "Plane-wave PAW DFT in VASP 6.6.1, in r²SCAN, HSE06 and PBEsol, all on that one structure, with a cutoff of 450 eV, real-space projectors, Gaussian smearing of 0.05 eV, the Γ point, and the Coulomb kernel cut off across the vacuum. The PAW files are O, Zn, In_d, Ga_d, H, Sn_d, C and N_GW. Each energy is the difference of two self-consistent total energies, with and without the hole (ΔSCF). The hole is spherical and has no spin, and the rest of the core is frozen. The runs have no spin. The electron leaves the slab. Our own classical correction turns the thin slab, with a hole in every cell, into a thick solid with one hole. It treats the hole as a charge in a layered dielectric (after Komsa and Pasquarello, Phys. Rev. Lett. 110, 095505, 2013), whose permittivity is the slab's own answer to a field in r²SCAN. With a hole the bands' fillings are held, with few or no empty bands, so VASP's warnings of too few bands and of their order are expected. The energy is minimised until a step gains under 3 meV, or for at most 16 steps (twice, if those still gain over 30), in PBEsol from the ground state's orbitals, and then in each other functional from the last one's. That aims at the state which grows out of the ground state, though where the hole pulls an empty level down, electrons can drift into it. Charges are Bader's, from critic2, and count the hole's own. They're only a rough guide to a shift, since a hole makes its atom's basin swell, and the border between two atoms of one element moves easily. So a species' gain of Bader electrons overstates what the hole draws from the slab, most of all where its atom is bonded to the surface. A bond here is a distance within about 0.4 Å of the sum of two covalent radii.", "scale": "The calculation gives only differences, so each functional is made to match one measured line of each element, which no shift depends on: Sn 3d5/2 at 484.9 eV from the Fermi level in white tin (as given by the X-Ray Data Booklet), with HSE06 made to match r²SCAN on SnMe4 gas instead; N 1s at 405.52 eV in NH3 gas (as given by Jana and Herbert, 2023); C 1s at 290.84 eV in CH4 gas (as given by Wang and Chong, 2025); O 1s at 539.9 eV in H2O gas (as given by Ozaki et al., 2016); Ga 2p3/2 at 1116.4 eV from the Fermi level in gallium (as given by the X-Ray Data Booklet), with HSE06 made to match r²SCAN on GaMe3 gas instead; In 3d5/2 at 443.9 eV from the Fermi level in indium (as given by the X-Ray Data Booklet), with HSE06 made to match r²SCAN on InMe3 gas instead; Zn 2p3/2 at 1021.8 eV from the Fermi level in zinc (as given by the X-Ray Data Booklet), with HSE06 made to match r²SCAN on ZnMe2 gas instead. ", "known_errors": "Our lab check was on OH, water and small molecules on oxides, half of them on TiO₂. r²SCAN missed 14 measured shifts between two lines of one element in one sample by 0.30 eV on average, or 11% of their mean size (HSE06 by 0.31 eV and PBEsol by 0.29 eV), and by 1.1 at most, and had the right sign in 14 of the 14 of 0.2 eV or more. It missed 4 distances between lines of unlike elements by 0.34 eV on average, or 0.16% (HSE06 by 0.26 eV and PBEsol by 0.53 eV), and by 0.5 at most. That met our own marks. It had no case like this one, with such a species on this sort of substrate, so these values' errors may be larger. The scale of Sn, Ga, In and Zn is set in a metallic crystal, and carries over to other materials less well. On such scales r²SCAN's binding energies of gases were off from measurements by -0.1 to +0.1 eV for Sn, -1.2 to -0.3 eV for Ti, -1.1 to -0.3 eV for Cr, +0.3 to +0.4 eV for Fe and +0.2 to +0.9 eV for Co (at most 0.3%), and no other element was tested. A distance between such a line and another element's has that error too, and shifts between like compounds should be surer. On the molecules by which we chose the PAW files, r²SCAN's shifts differed on average from those of all-electron PySCF, whose whole core relaxes, by 0.03 eV for Sn (1%; 5 molecules; 0.17 eV in the final-state part alone), 0.04 eV for N (1%; 8 molecules; 0.02 eV in the final-state part alone), 0.05 eV for C (1%; 10 molecules; 0.03 eV in the final-state part alone), 0.03 eV for O (2%; 8 molecules; 0.05 eV in the final-state part alone), 0.04 eV for Ga (2%; 4 molecules; 0.29 eV in the final-state part alone), 0.04 eV for In (2%; 3 molecules; 0.08 eV in the final-state part alone) and 0.14 eV for Zn (6%; 3 molecules; 0.29 eV in the final-state part alone). In tests on a few insulators and semiconductors, a line moved by 0.03 eV on average and 0.16 at most with the holes twice as far apart, at the same coverage (21 holes, in PBEsol); by 0.03 eV on average and 0.10 at most with a thicker slab (9 holes, in PBEsol); by 0.01 eV on average and 0.08 at most with a finer k-mesh (15 holes, in PBEsol); by 0.03 eV on average and 0.13 at most with a cutoff of 600 eV and exact projectors (9 holes, in r²SCAN). Between our thin slabs of one compound, the distance of the substrate's own lines from each other varies by up to about 0.4 eV (0.7 in SrTiO₃). No shift of a surface species from a free molecule was checked against measurements, and such a one also has the error of the face's vacuum level. The lines are for this coverage, and include the field of the species in the other cells. In three PBEsol tests outside metals, a quarter of the coverage moved a line by 0.14 to 0.37 eV, or 14 to 27% of the species' change to the vacuum level. A line also depends on its structure: bonds 0.02 Å shorter moved one molecule's Hf 4f by 0.22 eV.", "substrate": {"about": "Its own lines are of a hole on one atom near the clean slab's middle, which is only 5 Å under its outermost atoms, moved by their initial-state shifts to the mean of that element's atoms there.", "binding_energy_eV": {"In 3d5/2": {"r²SCAN": 448.97, "HSE06": 449.05, "PBEsol": 448.82}, "Ga 2p3/2": {"r²SCAN": 1121.72, "HSE06": 1121.84, "PBEsol": 1121.49}, "Zn 2p3/2": {"r²SCAN": 1025.85, "HSE06": 1025.97, "PBEsol": 1025.75}, "O 1s": {"r²SCAN": 534.55, "HSE06": 534.54, "PBEsol": 534.64}}, "standard_deviation_of_those_atoms'_levels_in_r²SCAN_eV": {"In": 0.35, "Ga": 0.36, "Zn": 0.21, "O": 0.43}, "electronic_permittivity_in_the_slab's_middle_in_r²SCAN": 4.0, "change_of_the_vacuum_level_from_the_clean_face's_in_r²SCAN_eV": -0.79}, "lines": [{"line": "Sn 3d5/2", "atom": "Sn1", "which_is": "Sn in C8H25N4Sn, bonded to 4 N, and to O of the surface", "atoms_like_it_with_itself": 1, "bond_lengths_ang": {"N": [2.03, 2.05, 2.2, 2.22], "surface O": [2.1]}, "height_over_the_clean_face's_outermost_heavy_atom_ang": 1.2, "binding_energy_eV": {"r²SCAN": 491.93, "HSE06": 492.13, "PBEsol": 491.63}, "shifts": [{"from": "free Sn(NMe2)4's Sn bonded to 4 N", "eV": {"r²SCAN": 0.45, "HSE06": 0.54, "PBEsol": 0.3}, "initial-state_part_in_r²SCAN_eV": 1.3, "final-state_part_in_r²SCAN_eV": -0.85}], "in_r²SCAN": {"bader_charge_without_and_with_the_hole_e": [2.21, 2.4], "species'_gain_of_bader_electrons_with_the_hole": 0.2, "correction_for_the_hole's_images_already_included_eV": 3.16}}, {"line": "N 1s", "atom": "N2", "which_is": "N in C8H25N4Sn, bonded to 2 C and Sn, and to Ga of the surface", "atoms_like_it_with_itself": 1, "bond_lengths_ang": {"C": [1.47, 1.48], "Sn": [2.2], "surface Ga": [2.01]}, "height_over_the_clean_face's_outermost_heavy_atom_ang": 1.2, "binding_energy_eV": {"r²SCAN": 403.96, "HSE06": 404.1, "PBEsol": 404.05}, "shifts": [{"from": "free Sn(NMe2)4's N bonded to 2 C and Sn", "eV": {"r²SCAN": 0.58, "HSE06": 0.65, "PBEsol": 0.5}, "initial-state_part_in_r²SCAN_eV": 1.63, "final-state_part_in_r²SCAN_eV": -1.05}], "in_r²SCAN": {"bader_charge_without_and_with_the_hole_e": [-1.26, -1.2], "species'_gain_of_bader_electrons_with_the_hole": 0.23, "correction_for_the_hole's_images_already_included_eV": 3.14}}, {"line": "C 1s", "atom": "C3", "which_is": "C in C8H25N4Sn, bonded to 3 H and N", "atoms_like_it_with_itself": 8, "bond_lengths_ang": {"H": [1.09, 1.09, 1.09], "N": [1.48]}, "height_over_the_clean_face's_outermost_heavy_atom_ang": 1.7, "binding_energy_eV": {"r²SCAN": 290.77, "HSE06": 290.84, "PBEsol": 290.66}, "shifts": [{"from": "free Sn(NMe2)4's C bonded to 3 H and N", "eV": {"r²SCAN": -0.2, "HSE06": -0.14, "PBEsol": -0.29}, "initial-state_part_in_r²SCAN_eV": 0.82, "final-state_part_in_r²SCAN_eV": -1.02}], "in_r²SCAN": {"bader_charge_without_and_with_the_hole_e": [0.26, -0.81], "species'_gain_of_bader_electrons_with_the_hole": 0.14, "range_of_the_like_atoms'_initial-state_shifts_from_this_one_eV": [-0.19, 0.05], "correction_for_the_hole's_images_already_included_eV": 3.17}}, {"line": "N 1s", "atom": "N4", "which_is": "N in C8H25N4Sn, bonded to H, 2 C and Sn", "atoms_like_it_with_itself": 1, "bond_lengths_ang": {"H": [1.07], "C": [1.48, 1.48], "Sn": [2.22]}, "hydrogen_bonds": ["donated to O, 1.58 Å from the H"], "height_over_the_clean_face's_outermost_heavy_atom_ang": 0.6, "binding_energy_eV": {"r²SCAN": 404.73, "HSE06": 404.88, "PBEsol": 404.74}, "shifts": [{"from": "free Sn(NMe2)4's N bonded to 2 C and Sn", "eV": {"r²SCAN": 1.35, "HSE06": 1.44, "PBEsol": 1.19}, "initial-state_part_in_r²SCAN_eV": 2.18, "final-state_part_in_r²SCAN_eV": -0.83}], "in_r²SCAN": {"bader_charge_without_and_with_the_hole_e": [-1.25, -1.22], "species'_gain_of_bader_electrons_with_the_hole": 0.16, "correction_for_the_hole's_images_already_included_eV": 3.07}}, {"line": "N 1s", "atom": "N5", "which_is": "N in C8H25N4Sn, bonded to 2 C and Sn", "atoms_like_it_with_itself": 2, "bond_lengths_ang": {"C": [1.45, 1.45], "Sn": [2.05]}, "height_over_the_clean_face's_outermost_heavy_atom_ang": 3.1, "binding_energy_eV": {"r²SCAN": 403.29, "HSE06": 403.4, "PBEsol": 403.38}, "shifts": [{"from": "free Sn(NMe2)4's N bonded to 2 C and Sn", "eV": {"r²SCAN": -0.09, "HSE06": -0.05, "PBEsol": -0.17}, "initial-state_part_in_r²SCAN_eV": 0.68, "final-state_part_in_r²SCAN_eV": -0.77}], "in_r²SCAN": {"bader_charge_without_and_with_the_hole_e": [-1.29, -1.19], "species'_gain_of_bader_electrons_with_the_hole": 0.15, "range_of_the_like_atoms'_initial-state_shifts_from_this_one_eV": [0.0, 0.17], "correction_for_the_hole's_images_already_included_eV": 3.33}}, {"line": "O 1s", "atom": "O6", "which_is": "surface O bonded to H and Ga, and to Sn of the species", "atoms_like_it_with_itself": 1, "bond_lengths_ang": {"H": [0.97], "Ga": [2.02], "species Sn": [2.1]}, "height_over_the_clean_face's_outermost_heavy_atom_ang": -0.8, "binding_energy_eV": {"r²SCAN": 537.01, "HSE06": 537.04, "PBEsol": 536.87}, "shifts": [{"from": "the substrate's own line", "eV": {"r²SCAN": 2.46, "HSE06": 2.5, "PBEsol": 2.23}, "initial-state_part_in_r²SCAN_eV": 1.47, "final-state_part_in_r²SCAN_eV": 0.99}], "in_r²SCAN": {"bader_charge_without_and_with_the_hole_e": [-1.29, -0.87], "correction_for_the_hole's_images_already_included_eV": 2.97}}, {"line": "Ga 2p3/2", "atom": "Ga7", "which_is": "surface Ga bonded to 4 O, and to N of the species", "atoms_like_it_with_itself": 1, "bond_lengths_ang": {"O": [1.85, 1.87, 1.95, 2.02], "species N": [2.01]}, "height_over_the_clean_face's_outermost_heavy_atom_ang": -0.8, "binding_energy_eV": {"r²SCAN": 1122.06, "HSE06": 1122.2, "PBEsol": 1121.84}, "shifts": [{"from": "the substrate's own line", "eV": {"r²SCAN": 0.34, "HSE06": 0.36, "PBEsol": 0.35}, "initial-state_part_in_r²SCAN_eV": 0.11, "final-state_part_in_r²SCAN_eV": 0.23}], "in_r²SCAN": {"bader_charge_without_and_with_the_hole_e": [1.9, 2.28], "correction_for_the_hole's_images_already_included_eV": 2.94}}, {"line": "O 1s", "atom": "O8", "which_is": "surface O bonded to Ga and In", "atoms_like_it_with_itself": 1, "bond_lengths_ang": {"Ga": [1.81], "In": [2.06]}, "hydrogen_bonds": ["accepted from N, 1.58 Å from the H"], "height_over_the_clean_face's_outermost_heavy_atom_ang": -1.2, "binding_energy_eV": {"r²SCAN": 534.63, "HSE06": 534.62, "PBEsol": 534.73}, "shifts": [{"from": "the substrate's own line", "eV": {"r²SCAN": 0.08, "HSE06": 0.08, "PBEsol": 0.09}, "initial-state_part_in_r²SCAN_eV": -0.15, "final-state_part_in_r²SCAN_eV": 0.23}], "in_r²SCAN": {"bader_charge_without_and_with_the_hole_e": [-1.27, -0.77], "correction_for_the_hole's_images_already_included_eV": 2.85}}], "agreement_of_the_functionals": {"shifts_whose_sign_they_agree_on": 6, "shifts_whose_sign_they_disagree_on": 0, "other_shifts_within_0.1_eV_of_zero_in_one_or_more": 2, "their_mean_span": "0.15 eV, or 22% of the shifts' mean size"}, "clean_face's_top_atoms'_binding_energies_in_r²SCAN_eV": ["O bonded to H, Ga and In, 2.7 Å deep: 535.99", "O bonded to H, Ga and In, 0.3 Å deep: 537.20", "Ga bonded to 4 O, 2.0 Å deep: 1121.90", "Ga bonded to 4 O, 2.5 Å deep: 1122.23", "O bonded to H and Ga, 0.0 Å deep: 536.09", "O bonded to H and Ga, 0.4 Å deep: 536.46", "O bonded to H and 2 Zn, 1.8 Å deep: 536.45", "O bonded to H, In and Zn, 0.5 Å deep: 535.83", "Ga bonded to 5 O, 1.8 Å deep: 1122.26"], "structure": {"about": "In Å, with z along the outward normal. The atoms with lines are numbered, and the rest of the species and the slab's nearest atoms follow.", "cell_ang": [[10.829, 0.0, 0.0], [0.318, 10.751, 0.0], [0.0, 0.0, 27.0]], "atoms": ["Sn1 0.00 0.00 0.00", "N2 1.98 0.95 -0.06", "C3 1.90 2.33 0.46", "N4 -2.14 -0.01 -0.61", "N5 -0.53 0.71 1.85", "O6 0.38 0.52 -1.99", "Ga7 2.32 1.12 -2.03", "O8 -2.46 -1.95 -2.38", "H -2.23 -0.83 -1.30", "C 3.04 0.23 0.68", "H 2.88 0.31 1.75", "H 4.01 0.65 0.42", "H 3.03 -0.83 0.41", "H 1.11 2.89 -0.05", "H 2.85 2.86 0.29", "H 1.69 2.33 1.54", "C -3.08 -0.28 0.50", "C -2.56 1.19 -1.37", "H -2.77 -1.17 1.04", "H -4.07 -0.45 0.07", "H -3.11 0.56 1.19", "H -3.65 1.23 -1.41", "H -2.19 2.11 -0.91", "H -2.18 1.14 -2.38", "C 0.26 0.29 2.98", "C -1.15 2.00 2.06", "H -0.38 0.16 3.86", "H 0.75 -0.66 2.78", "H 1.04 1.03 3.26", "H -1.88 1.95 2.89", "H -1.68 2.34 1.17", "H -0.42 2.78 2.33", "C 1.29 -2.66 -0.64", "N 0.49 -1.94 0.34", "C -0.51 -2.79 0.94", "H 2.02 -2.00 -1.11", "H 0.68 -3.11 -1.45", "H 1.84 -3.47 -0.15", "H -1.02 -2.27 1.76", "H -0.02 -3.68 1.37", "H -1.27 -3.14 0.23", "H -0.14 0.36 -2.78", "Ga -1.52 -1.98 -3.93", "O 2.08 2.80 -2.74", "O 2.91 -0.30 -3.09", "O 4.23 1.48 -1.86", "In -4.40 -2.60 -2.69", "O -5.44 -1.13 -1.55", "H 8.26 3.83 -2.30", "H -6.25 -1.49 -1.17", "H 6.48 2.07 -3.47", "O 0.37 -2.26 -3.78", "Ga 2.17 -1.83 -3.77", "O 7.62 3.58 -2.98", "O 6.05 1.30 -3.89", "O 10.25 4.19 -1.76", "Zn 4.05 3.28 -2.38", "O 3.83 4.93 -1.34", "O 3.42 -3.14 -3.35", "Ga 4.85 0.10 -3.02", "H 10.29 5.10 -1.44", "O -1.79 -3.55 -4.88", "O -1.91 -0.59 -5.06", "O 1.47 5.53 -3.66", "Zn 8.73 3.43 -4.62"]}, "run_times": ["the ground state of a slab in VASP, in PBEsol and then r²SCAN and then HSE06, with its answer to a field (142 atoms): 2,096 s on 16 vCPUs (Intel Xeon).", "a core hole of a slab in VASP, in PBEsol and then r²SCAN and then HSE06, 8 runs (142 atoms): 1,225 to 1,955 s each on 16 vCPUs (AMD EPYC, Intel Xeon)."]}